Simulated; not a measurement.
{"formula": "GaZrBr7", "space_group": "Pc", "property": "orbital make-up of the electronic states", "method": {"name": "r²SCAN+rVV10, with Löwdin's projections of the states", "program": "our DFT code", "known_error": "In our tests on 61 crystals, our DFT code and VASP agreed within 0.05 eV on a centre and 1 point on a share nine times in ten, but another choice of orbitals often changes a share by 10 to 60% of itself, and typically moves a centre by 0.1 eV, or by 0.3 for an early metal's d and 0.7 for a metal's p."}, "notes": ["Our DFT code projects the states on free atoms' orbitals, made orthogonal by Löwdin's method, and our own script averages over energy, so counts and shares are approximate.", "A shell's centre is the mean energy of the middle 80% of its filled states, over all its element's atoms, and its marks are the means around their 10% and 90% points. Its count includes its share of the bonds, so a formally empty shell has one too.", "Energies are from the valence-band top, and states are counted down to −17 eV. A shell may have gaps between its marks, so its centre is a mean and needn't be a level. Weight in a distant band can pull a mark far out, and the centre too.", "The shares of the highest filled and the lowest empty state are means over any states that are degenerate with them. Those within 0.3 eV can differ, since a flatter band nearby can outweigh that state.", "The rest of the states lies in shells that aren't named, such as most elements' outer s, or in no orbital, as between the atoms. Most metals' empty p shells aren't projected on, so their neighbours' counts and shares take in part of that weight.", "These states are calculated without spin–orbit coupling, which would split Br 4p.", "The remaining notes are on the crystal's structure and ground state.", "The gap of a halide in r²SCAN+rVV10 is typically 25 to 35% too narrow, by our tests."], "caution": "The crystal's structure or ground state is in some doubt; see the notes after the results.", "values": {"filled_shells": {"Ga 4s": {"electrons_per_atom": 1.0, "centre_eV": -7.22, "lower_mark_eV": -14.7, "upper_mark_eV": -5.1}, "Ga 4p": {"electrons_per_atom": 1.6, "centre_eV": null, "lower_mark_eV": null, "upper_mark_eV": -1.7}, "Zr 4d": {"electrons_per_atom": 2.5, "centre_eV": null, "lower_mark_eV": null, "upper_mark_eV": -0.9}, "Br 4p": {"electrons_per_atom": 5.3, "centre_eV": -1.44, "lower_mark_eV": -3.2, "upper_mark_eV": -0.2}}, "shares_within_0.3_eV_of_the_valence_band_top_percent": {"Br 4p": 98, "Zr 4d": 1, "the rest": 1}, "shares_within_0.3_eV_of_the_conduction_band_bottom_percent": {"Zr 4d": 68, "Br 4p": 22, "Ga 4s": 6, "Ga 4p": 1, "the rest": 4}, "shares_of_the_highest_filled_state_percent": {"Br 4p": 99, "the rest": 1}, "shares_of_the_lowest_empty_state_percent": {"Zr 4d": 62, "Br 4p": 22, "Ga 4s": 11, "the rest": 5}}, "structure": {"cell": {"a": 6.729, "b": 6.235, "c": 15.298, "beta": 89.42}, "sites": [["Ga", "2a", 0, -0.1065, 0], ["Zr", "2a", 0.2104, 0.3092, 0.1506], ["Br", "2a", 0.0172, 0.484, 0.5025], ["Br", "2a", 0.0088, 0.466, 0.7512], ["Br", "2a", 0.3234, 0.048, 0.0055], ["Br", "2a", 0.3542, 0.0488, 0.2552], ["Br", "2a", 0.506, 0.4618, 0.6206], ["Br", "2a", 0.8196, -0.0078, 0.8822], ["Br", "2a", 0.8679, 0.0438, 0.131]], "relaxed_in": "r²SCAN+rVV10", "starting_structure": "a calculated one from the Open Quantum Materials Database"}, "ground_state": {"method": "r²SCAN+rVV10", "program": "our DFT code", "energy_above_hull_meV_per_atom": 29, "magnetic_order": "none"}, "notes_on_the_results": {"notes": ["Part of Ga 4p lies far down, among the s bands, which pull its lower mark down to −14.5 eV, and can pull its centre too, which comes out at −6.32 eV, so neither is given as a value.", "Part of Zr 4d lies far down, among the s bands, which pull its lower mark down to −8.9 eV, and can pull its centre too, which comes out at −2.17 eV, so neither is given as a value.", "The remaining notes are on the crystal's structure and ground state.", "The crystal's relaxation moved far from the starting structure."]}, "run_times": {"this_property": ["Our DFT code, r²SCAN+rVV10 single point with density of states (18 atoms, 48 k-points, 324-point k-mesh for the density of states): 2.5 min on 16 vCPUs (Intel Xeon)."]}}